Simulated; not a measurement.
{"formula": "C10H12N4O2SZn", "space_group": "P-1", "property": "orbital make-up of the electronic states", "method": {"name": "r²SCAN+rVV10, with Löwdin's projections of the states", "program": "our DFT code", "known_error": "In our tests on 61 crystals, our DFT code and VASP agreed within 0.05 eV on a centre and 1 point on a share nine times in ten, but another choice of orbitals often changes a share by 10 to 60% of itself, and typically moves a centre by 0.1 eV, or by 0.3 for an early metal's d and 0.7 for a metal's p."}, "notes": ["Our DFT code projects the states on free atoms' orbitals, made orthogonal by Löwdin's method, and our own script averages over energy, so counts and shares are approximate.", "A shell's centre is the mean energy of the middle 80% of its filled states, over all its element's atoms, and its marks are the means around their 10% and 90% points. Its count includes its share of the bonds, so a formally empty shell has one too.", "What a shell has below the lowest energy that is counted, as in the 2s bands of N, O and F, is left out, so its count can be short.", "In our tests against measurement (in arXiv:1505.05245 and arXiv:2007.11150), r²SCAN put the d states of Zn and Cd 1.6 to 3.2 eV too high.", "Energies are from the valence-band top, and states are counted down to −12 eV, or −17 for Zn 3d. A shell may have gaps between its marks, so its centre is a mean and needn't be a level. Weight in a distant band can pull a mark far out, and the centre too.", "The shares of the highest filled and the lowest empty state are means over any states that are degenerate with them. Those within 0.3 eV can differ, since a flatter band nearby can outweigh that state.", "The rest of the states lies in shells that aren't named, such as most elements' outer s, or in no orbital, as between the atoms. Most metals' empty p shells aren't projected on, so their neighbours' counts and shares take in part of that weight.", "The remaining notes are on the crystal's structure and ground state.", "In a crystal of molecules, the gap in r²SCAN+rVV10 was typically 35 to 45% narrower than by G₀W₀ in our tests."], "values": {"filled_shells": {"Zn 3d": {"electrons_per_atom": 10.0, "centre_eV": -5.1, "lower_mark_eV": -6.4, "upper_mark_eV": -3.7}, "C 2p": {"electrons_per_atom": 2.6, "centre_eV": -5.52, "lower_mark_eV": -9.0, "upper_mark_eV": -2.2}, "O 2p": {"electrons_per_atom": 4.8, "centre_eV": -4.19, "lower_mark_eV": -8.4, "upper_mark_eV": -1.6}, "N 2p": {"electrons_per_atom": 3.6, "centre_eV": -4.87, "lower_mark_eV": -9.3, "upper_mark_eV": -0.6}, "H 1s": {"electrons_per_atom": 0.6, "centre_eV": -6.12, "lower_mark_eV": -9.4, "upper_mark_eV": -3.9}, "S 3p": {"electrons_per_atom": 4.5, "centre_eV": -1.68, "lower_mark_eV": -5.5, "upper_mark_eV": -0.2}}, "shares_within_0.3_eV_of_the_valence_band_top_percent": {"N 2p": 41, "C 2p": 26, "S 3p": 26, "H 1s": 2, "O 2p": 2, "Zn 3d": 1, "the rest": 2}, "shares_within_0.3_eV_of_the_conduction_band_bottom_percent": {"C 2p": 53, "N 2p": 37, "H 1s": 3, "S 3p": 2, "the rest": 5}, "shares_of_the_highest_filled_state_percent": {"N 2p": 53, "C 2p": 29, "S 3p": 15, "H 1s": 2, "the rest": 2}, "shares_of_the_lowest_empty_state_percent": {"C 2p": 52, "N 2p": 37, "H 1s": 3, "S 3p": 2, "the rest": 5}}, "structure": {"cell": {"a": 7.104, "b": 8.294, "c": 10.425, "alpha": 77.42, "beta": 90.4, "gamma": 73.48}, "sites": [["Zn", "2i", -0.0078, 0.0653, 0.1521], ["C", "2i", 0.0288, 0.7209, 0.4979], ["C", "2i", 0.0663, 0.7916, 0.612], ["C", "2i", 0.0857, 0.249, 0.8947], ["C", "2i", 0.1507, 0.4037, 0.833], ["C", "2i", 0.2629, 0.7368, 0.6807], ["C", "2i", 0.3825, 0.9611, 0.3144], ["C", "2i", 0.3841, 0.3783, 0.1696], ["C", "2i", 0.3928, 0.4169, 0.2922], ["C", "2i", 0.4303, 0.6427, 0.6311], ["C", "2i", 0.4452, 0.7226, 0.8705], ["O", "2i", 0.0168, 0.7444, 0.0076], ["O", "2i", 0.1395, 0.12, 0.8427], ["N", "2i", 0.0697, 0.106, 0.3361], ["N", "2i", 0.2745, 0.7769, 0.7984], ["N", "2i", 0.2564, 0.0498, 0.3877], ["N", "2i", 0.4279, 0.0958, 0.64], ["H", "2i", 0.0499, 0.8002, 0.4036], ["H", "2i", 0.0974, 0.5097, 0.8819], ["H", "2i", 0.1224, 0.285, 0.505], ["H", "2i", 0.0989, 0.4457, 0.7288], ["H", "2i", 0.1284, 0.591, 0.5071], ["H", "2i", 0.3117, 0.3649, 0.8365], ["H", "2i", 0.2493, 0.4242, 0.1066], ["H", "2i", 0.2622, 0.4939, 0.3275], ["H", "2i", 0.326, 0.1266, 0.7057], ["H", "2i", 0.3834, 0.0646, 0.5575], ["H", "2i", 0.4215, 0.6186, 0.5336], ["H", "2i", 0.4439, 0.7613, 0.9635], ["S", "2i", 0.3262, 0.9112, 0.1689]], "relaxed_in": "r²SCAN+rVV10", "starting_structure": "a measured one from the Crystallography Open Database"}, "ground_state": {"method": "r²SCAN+rVV10", "program": "our DFT code", "energy_above_hull_meV_per_atom": 199, "magnetic_order": "none"}, "notes_on_the_results": {"notes": ["The remaining notes are on the crystal's structure and ground state.", "Its volume ends 6% smaller than in the measured structure from which it began. The calculation leaves out thermal and zero-point expansion."]}, "run_times": {"this_property": ["Our DFT code, r²SCAN+rVV10 single point with density of states (60 atoms, 48 k-points, 336-point k-mesh for the density of states): 3.5 min on 16 vCPUs (Intel Xeon)."]}}